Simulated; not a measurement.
{"formula": "Ti2Cu", "space_group": "I4/mmm", "property": "electric field gradients and quadrupole couplings", "method": {"name": "r²SCAN", "program": "dft", "known_error": "In our tests on 74 crystals, 83 quadrupole couplings of various elements lay typically 10% from the measured ones, and within 25% four times in five, though small ones can be far off."}, "notes": ["The gradients are for atoms at rest. Vzz is the tensor's principal value of largest size. A coupling is the size of eQVzz/h, for the isotope's tabulated quadrupole moment Q (Stone, IAEA, INDC(NDS)-0833, 2021)."], "caution": "Some of these results are doubtful; see the notes after them.", "values": {"sites": {"Ti": {"Vzz_1e21_V_per_m2": -0.16, "asymmetry": 0.0, "isotope": "49Ti", "quadrupole_coupling_size_MHz": 0.984, "highest_NQR_line_MHz": 0.211}, "Cu": {"Vzz_1e21_V_per_m2": -3.98, "asymmetry": 0.0, "Vzz_axis": "along c", "isotope": "63Cu", "quadrupole_coupling_size_MHz": 21.2, "highest_NQR_line_MHz": 10.6}}}, "structure": {"cell": {"a": 2.922, "c": 10.681}, "sites": [["Ti", "4e", 0, 0, 0.3387], ["Cu", "2a", 0, 0, 0]], "relaxed_in": "r²SCAN", "starting_structure": "a calculated one from the Materials Project"}, "ground_state": {"method": "r²SCAN", "program": "dft", "energy_above_hull_meV_per_atom": 0, "magnetic_order": "none"}, "notes_on_the_results": {"notes": ["By Löwdin's projections, Cu's d orbitals hold 9.67 electrons, and dxy + dx²−y² − (dxz + dyz)/2 − dz² is −0.02, with z along the axis of Vzz. These counts move charge from anions to cations, so they compare only between sites with like neighbours, and to about 0.03 electron. A positive imbalance makes Vzz more positive, but uneven p orbitals, which aren't counted, often outweigh it.", "At Ti, a coarser mesh of k-points may change the gradient by up to a quarter, or by 0.04 × 10²¹ V/m² where it is small."]}, "run_times": {"this_property": ["r²SCAN single point with electric field gradients (3 atoms, 21,952 k-points): 13 s on 16 vCPUs (AMD EPYC).", "r²SCAN single point with electric field gradients (3 atoms, 9,000 k-points): 12 s on 4 vCPUs (AMD EPYC).", "r²SCAN single point (3 atoms, 4,608 k-points): 8 s on 4 vCPUs (AMD EPYC).", "Together these used 4.8 vCPU-minutes."]}}